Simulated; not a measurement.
{"material": "I-4 Ti₃Ge(110) on P4/mmm PdHg(101)", "family": "joints between two conductors", "design": {"substrate": "PdHg", "film": "Ti3Ge", "fit": 1}, "method": "One abrupt interface between two stoichiometric slabs in vacuum, at 0 K, with the film strained to the substrate. Each crystal was relaxed beforehand in r²SCAN+rVV10 in VASP. The learned potential PET-MAD ranked its faces and endings, and with D3 chose the arrangement, and but for a ferromagnet set the film's thinning and inner displacements and each slab's far face, which DFT holds as they are. r²SCAN+rVV10 in our DFT code (PAW, 480 eV, dipole correction) relaxed up to 6 Å on each side of the interface, and the same atoms of each slab alone, for up to three pairs of endings. The values are those of the pair with the highest work of separation less what its two cuts cost in the potential.", "check_against_measurements": {"summary": "The works were compared with published values for 30 pairs. The 6 pairs of solid elements, whose values rest on estimated surface energies, were 0.27 J/m² off (root mean square), but the 24 of a metal on a carbide, nitride or boride, mostly measured as liquid drops and then raised by 28% (the median by which the solid metals' calculated surface energies exceed their liquids' measured surface tensions), were 1.3 J/m² too high on average, and their differences hardly beat predicting none (1.15 against 1.26 J/m²). The work functions of 41 faces, nearly all of elements, were 0.31 eV off, and 0.11 eV too low on average. Works between other compounds, and the distance, are unchecked. About a fifth of the library was added after this comparison: most of its magnets, ordered alloys and semimetals, every crystal of over 24 atoms, and those with Pr, Nd or a noble gas.", "properties": {"work of separation": {"bar": "missed, with an error in a change of 1.18 J/m², against a bar of 0.45 and 1.44 for predicting no change", "least_change_taken_as_resolved": "1.45 J/m²"}, "contact potential": {"bar": "missed, with an error in a change of 0.41 eV, against a bar of 0.30 and 0.82 for predicting no change", "least_change_taken_as_resolved": "0.45 eV"}}}, "warnings": ["Nothing tests whether the two crystals would react, or whether this interface could be grown. Other faces, endings or oxygen contents can give very different values."], "caution": "Some of these results are doubtful; see the notes after them.", "substrate": {"formula": "PdHg", "space_group": "P4/mmm", "lattice_lengths_A": [3.03, 3.03, 3.791], "face": "(101)", "cells_in_the_ending": 1, "outer_planes_before_relaxing": "PdHg, PdHg at 2.4 Å", "bare_work_function_eV": 4.74}, "film": {"formula": "Ti3Ge", "space_group": "I-4", "lattice_lengths_A": [10.184, 10.184, 5.129], "face": "(110)", "cells_in_the_ending": 1, "outer_planes_before_relaxing": "Ti₂, TiGe at 0.5 Å, Ge at 1.1 Å, Ti at 1.5 Å", "bare_work_function_eV": 3.73}, "fit": "2 cells of Ti₃Ge(110) on 5 of PdHg(101), with [1-1-1] along [12-1], in 73.5 Å² and 114 atoms; the film is strained by +1.9% and −2.3% in the plane and +0.2% along its normal", "values": {"work_of_separation_J_per_m2": 2.66, "shortest_distance_across_A": 2.49, "contact_potential_eV": -1.01}, "standard_errors": {}, "definitions": {"work_of_separation_J_per_m2": "The energy to part the interface into two relaxed slabs, with the film still strained.", "shortest_distance_across_A": "The shortest distance between an atom of the substrate and one of the film.", "contact_potential_eV": "The film's work function less the substrate's, on the bare faces that join."}, "search": ["the learned potential PET-MAD, with D3's dispersion, relaxed 32 placings, and has a work of separation of 2.87 J/m² for this one", "PdHg ends, before relaxing and in one cell of its face, in PdHg, PdHg at 2.4 Å", "Ti₃Ge ends, before relaxing and in one cell of its face, in Ti₂, TiGe at 0.5 Å, Ge at 1.1 Å, Ti at 1.5 Å"], "other_endings": [], "bonding": "shortest distance across 2.49 Å (Ge–Pd, the film's atom first); contacts within 1.17 times their covalent radii and 0.7 Å of both atoms' shortest: Ge–Pd 6.8 per nm² at 2.49–2.73 Å, Ti–Pd 23.1 per nm² at 2.55–3.20 Å, Ti–Hg 13.6 per nm² at 2.74–3.37 Å", "structure": {"cell_A": [[-6.06, 4.853, 0.0], [-3.03, -9.706, 0.0], [0.0, 0.0, 38.4]], "symbols": "Pd Hg Pd Hg Pd Hg Pd Hg Pd Hg Pd Hg Pd Hg Pd Hg Pd Hg Pd Hg Pd Hg Pd Hg Pd Hg Pd Hg Pd Hg Pd Hg Pd Hg Pd Hg Pd Hg Pd Hg Pd Hg Pd Hg Pd Hg Pd Hg Pd Hg Ti Ti Ge Ti Ge Ti Ti Ti Ti Ti Ti Ge Ti Ge Ti Ti Ti Ti Ge Ti Ge Ti Ti Ti Ti Ti Ti Ge Ti Ge Ti Ti Ti Ti Ge Ti Ge Ti Ti Ti Ti Ti Ti Ge Ti Ge Ti Ti Ti Ti Ge Ti Ge Ti Ti Ti Ti Ti Ti Ge Ti Ge Ti Ti", "substrate_atoms": 50, "positions_from_the_learned_potential_A": [[-6.07, -2.84, 7.23], [-4.55, -0.44, 6.96], [-6.06, -0.86, 9.47], [-4.55, -3.31, 9.49], [-6.06, -3.78, 11.82], [-4.54, -1.36, 11.82], [-6.09, -1.8, 14.09], [-4.55, -4.22, 14.22], [-6.77, -3.84, 17.73], [-4.69, -2.23, 16.42], [-6.07, 2.02, 7.23], [-7.58, -5.29, 6.96], [-6.06, 4.0, 9.47], [-4.55, 1.54, 9.49], [-6.06, 1.07, 11.82], [-4.54, 3.5, 11.82], [-6.02, 3.03, 14.06], [-4.6, 0.63, 14.28], [-5.72, 1.26, 17.82], [-4.33, 3.17, 16.36], [-3.04, -2.84, 7.23], [-1.52, -0.44, 6.96], [-3.03, -0.86, 9.47], [-1.52, -3.31, 9.49], [-3.03, -3.78, 11.82], [-1.51, -1.36, 11.82], [-3.03, -1.8, 14.18], [-1.53, -4.18, 14.39], [-2.5, -4.07, 17.25], [-1.27, -1.71, 16.44], [-3.04, 2.02, 7.23], [-4.55, -5.29, 6.96], [-6.06, -5.71, 9.47], [-4.55, -8.17, 9.49], [-3.03, 1.07, 11.82], [-4.54, -6.21, 11.82], [-6.0, -6.7, 14.06], [-1.5, 0.66, 14.42], [-3.29, 0.19, 16.68], [-4.55, -6.12, 16.53], [-3.04, -7.69, 7.23], [-7.58, -0.44, 6.96], [-3.03, -5.71, 9.47], [-7.58, -3.31, 9.49], [-3.03, -8.64, 11.82], [-7.57, -1.36, 11.82], [-3.07, -6.69, 14.07], [-7.58, -4.21, 14.36], [-3.6, -8.78, 17.3], [-7.73, -1.72, 16.38], [-6.82, -3.63, 31.44], [-3.59, -8.85, 31.39], [-0.89, -1.69, 31.33], [-4.86, -5.75, 30.97], [-4.43, -3.24, 30.7], [-7.63, -5.87, 30.12], [-1.47, -0.19, 29.05], [-8.4, -3.33, 28.97], [-5.82, -4.25, 28.63], [-5.12, -6.95, 28.53], [-4.9, 3.9, 27.39], [-1.38, -1.73, 26.96], [-4.07, -8.84, 26.43], [-4.95, -2.89, 26.41], [-5.18, -5.51, 26.02], [-7.34, -3.57, 25.89], [-4.61, 3.56, 24.47], [-1.37, -1.55, 24.36], [-3.12, -8.96, 23.93], [-4.13, -3.42, 23.95], [-5.26, -5.75, 23.41], [-6.85, -3.51, 22.98], [-3.75, -7.46, 21.81], [-6.15, 3.95, 21.74], [-6.64, -6.73, 21.43], [-4.27, -4.58, 21.37], [-7.17, -3.48, 20.32], [-3.73, -8.99, 19.78], [-1.78, -1.6, 19.17], [-5.63, -5.47, 19.34], [-4.37, -3.21, 18.97], [-5.1, 3.77, 18.93], [-5.3, 1.22, 31.44], [-2.08, -4.0, 31.39], [-2.4, -6.54, 31.33], [-3.34, -0.9, 30.97], [-2.92, 1.62, 30.7], [-6.12, -1.02, 30.12], [-2.98, -5.05, 29.05], [-6.89, 1.52, 28.97], [-4.31, 0.61, 28.63], [-3.6, -2.09, 28.53], [-6.41, -0.95, 27.39], [-2.9, -6.58, 26.96], [-2.56, -3.98, 26.43], [-3.43, 1.96, 26.41], [-3.66, -0.66, 26.02], [-5.82, 1.28, 25.89], [-6.12, -1.29, 24.47], [-2.88, -6.4, 24.36], [-1.6, -4.11, 23.93], [-2.61, 1.43, 23.95], [-3.73, -0.91, 23.39], [-5.33, 1.33, 22.99], [-2.24, -2.62, 21.8], [-7.62, -0.94, 21.74], [-5.09, -1.87, 21.37], [-2.88, 0.29, 21.28], [-5.63, 1.37, 20.35], [-2.08, -4.19, 19.75], [-3.24, -6.45, 19.1], [-4.14, -0.55, 19.11], [-2.94, 1.73, 18.74], [-6.56, -1.23, 18.85]], "relaxed_positions_A": [[-6.07, -2.84, 7.23], [-4.55, -0.44, 6.96], [-6.06, -0.86, 9.47], [-4.55, -3.31, 9.49], [-6.06, -3.78, 11.82], [-4.54, -1.36, 11.82], [-6.09, -1.81, 14.07], [-4.54, -4.23, 14.21], [-6.8, -3.83, 17.8], [-4.7, -2.29, 16.41], [-6.07, 2.02, 7.23], [-7.58, -5.29, 6.96], [-6.06, 4.0, 9.47], [-4.55, 1.54, 9.49], [-6.06, 1.07, 11.82], [-4.54, 3.5, 11.82], [-6.04, 3.02, 14.04], [-4.58, 0.62, 14.27], [-5.71, 1.26, 17.86], [-4.34, 3.11, 16.35], [-3.04, -2.84, 7.23], [-1.52, -0.44, 6.96], [-3.03, -0.86, 9.47], [-1.52, -3.31, 9.49], [-3.03, -3.78, 11.82], [-1.51, -1.36, 11.82], [-3.02, -1.82, 14.17], [-1.52, -4.2, 14.43], [-2.43, -4.09, 17.31], [-1.27, -1.69, 16.46], [-3.04, 2.02, 7.23], [-4.55, -5.29, 6.96], [-6.06, -5.71, 9.47], [-4.55, -8.17, 9.49], [-3.03, 1.07, 11.82], [-4.54, -6.21, 11.82], [-6.0, -6.7, 14.06], [-1.51, 0.64, 14.46], [-3.32, 0.14, 16.71], [-4.53, -6.12, 16.52], [-3.04, -7.69, 7.23], [-7.58, -0.44, 6.96], [-3.03, -5.71, 9.47], [-7.58, -3.31, 9.49], [-3.03, -8.64, 11.82], [-7.57, -1.36, 11.82], [-3.07, -6.72, 14.05], [-7.59, -4.23, 14.38], [-3.62, -8.77, 17.34], [-7.72, -1.74, 16.36], [-6.82, -3.64, 31.47], [-3.6, -8.86, 31.42], [-0.89, -1.7, 31.36], [-4.86, -5.76, 30.99], [-4.44, -3.25, 30.73], [-7.64, -5.88, 30.15], [-1.47, -0.2, 29.08], [-8.41, -3.34, 29.0], [-5.83, -4.26, 28.66], [-5.12, -6.96, 28.56], [-4.91, 3.89, 27.42], [-1.39, -1.74, 26.99], [-4.08, -8.85, 26.46], [-4.95, -2.9, 26.43], [-5.18, -5.52, 26.05], [-7.34, -3.58, 25.92], [-4.61, 3.55, 24.49], [-1.37, -1.56, 24.38], [-3.12, -8.98, 23.96], [-4.13, -3.43, 23.98], [-5.25, -5.77, 23.44], [-6.85, -3.54, 23.02], [-3.76, -7.46, 21.82], [-6.13, 3.96, 21.76], [-6.64, -6.74, 21.47], [-4.27, -4.6, 21.38], [-7.2, -3.52, 20.41], [-3.74, -9.02, 19.81], [-1.8, -1.63, 19.19], [-5.66, -5.5, 19.35], [-4.38, -3.25, 18.96], [-5.12, 3.75, 18.93], [-5.31, 1.21, 31.47], [-2.08, -4.01, 31.42], [-2.41, -6.55, 31.36], [-3.35, -0.91, 30.99], [-2.93, 1.61, 30.73], [-6.13, -1.03, 30.15], [-2.99, -5.06, 29.08], [-6.89, 1.51, 29.0], [-4.32, 0.6, 28.66], [-3.61, -2.1, 28.56], [-6.42, -0.96, 27.42], [-2.9, -6.59, 26.99], [-2.56, -3.99, 26.46], [-3.44, 1.95, 26.43], [-3.67, -0.67, 26.05], [-5.83, 1.27, 25.92], [-6.13, -1.3, 24.49], [-2.89, -6.42, 24.38], [-1.61, -4.12, 23.96], [-2.62, 1.42, 23.98], [-3.73, -0.92, 23.43], [-5.33, 1.31, 23.03], [-2.24, -2.62, 21.8], [-7.62, -0.92, 21.78], [-5.08, -1.89, 21.41], [-2.89, 0.28, 21.32], [-5.64, 1.35, 20.4], [-2.09, -4.22, 19.79], [-3.26, -6.47, 19.13], [-4.16, -0.58, 19.14], [-2.92, 1.69, 18.72], [-6.57, -1.26, 18.87]], "largest_force_eV_per_A": 0.021}, "notes_on_the_results": {"known_limit": "The crystals have begun to react or mix, which the values include, where atoms have lost at least half of their shortest bonds to their own crystal and are bonded to the other: 1 Pd of PdHg (from Hg to Ti).", "warnings": ["The interface has rearranged, moving an atom of Pd in PdHg by 1.9 Å. The work includes that, and another search could end elsewhere."]}, "run_times": ["structure search with the learned potential PET-MAD and D3 (114 atoms): 190 s on 16 vCPUs (AMD EPYC).", "r²SCAN+rVV10 relaxation of a slab in our DFT code, 3 runs (50 to 114 atoms): 50 to 233 s each on 16 vCPUs (Intel Xeon).", "r²SCAN+rVV10 single point of a slab in our DFT code (114 atoms): 211 s on 60 vCPUs (AMD EPYC).", "r²SCAN+rVV10 single point of a slab in our DFT code, 2 runs (50 to 64 atoms): 111 to 113 s each on 16 vCPUs (AMD EPYC, Intel Xeon)."]}